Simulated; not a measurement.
{"formula": "HfZrNb2Ge2", "space_group": "I4mm", "property": "orbital make-up of the electronic states", "method": {"name": "r²SCAN, with Löwdin's projections of the states", "program": "our DFT code", "known_error": "In our tests on 61 crystals, our DFT code and VASP agreed within 0.05 eV on a centre and 1 point on a share nine times in ten, but another choice of orbitals often changes a share by 10 to 60% of itself, and typically moves a centre by 0.1 eV, or by 0.3 for an early metal's d and 0.7 for a metal's p."}, "notes": ["Our DFT code projects the states on free atoms' orbitals, made orthogonal by Löwdin's method, and our own script averages over energy, so counts and shares are approximate.", "A shell's centre is the mean energy of the middle 80% of its filled states, over all its element's atoms, and its marks are the means around their 10% and 90% points. Its count includes its share of the bonds, so a formally empty shell has one too.", "Energies are from the Fermi level, and states are counted down to −17 eV. A shell may have gaps between its marks, so its centre is a mean and needn't be a level. Weight in a distant band can pull a mark far out, and the centre too.", "Densities of states are of both spins, and are converged to about 5%, except beside narrow peaks and in dips. Those at the Fermi level are averaged over about 0.1 eV, so beside a steep edge they take in its tail.", "The rest of the states lies in shells that aren't named, such as most elements' outer s, or in no orbital, as between the atoms. Most metals' empty p shells aren't projected on, so their neighbours' counts and shares take in part of that weight.", "These states are calculated without spin–orbit coupling, which would split Hf 5d."], "values": {"filled_shells": {"Hf 5d": {"electrons_per_atom": 3.0, "centre_eV": -2.01, "lower_mark_eV": -6.2, "upper_mark_eV": -0.4}, "Zr 4d": {"electrons_per_atom": 3.1, "centre_eV": -1.9, "lower_mark_eV": -5.6, "upper_mark_eV": -0.4}, "Nb 4d": {"electrons_per_atom": 4.3, "centre_eV": -2.11, "lower_mark_eV": -4.9, "upper_mark_eV": -0.5}, "Ge 4s": {"electrons_per_atom": 1.3, "centre_eV": -9.18, "lower_mark_eV": -9.9, "upper_mark_eV": -6.8}, "Ge 4p": {"electrons_per_atom": 3.0, "centre_eV": -3.06, "lower_mark_eV": -4.8, "upper_mark_eV": -1.5}}, "states_at_the_fermi_level_per_eV_per_atom": 0.45, "mean_states_per_eV_per_atom_in_ranges_from_the_fermi_level": {"−1.5 to 0 eV": 0.75, "−0.3 to 0 eV": 0.59, "0 to 0.3 eV": 0.34, "0 to 1.5 eV": 0.43}, "shares_at_the_fermi_level_percent": {"Nb 4d": 44, "Zr 4d": 20, "Hf 5d": 17, "Ge 4p": 9, "the rest": 10}, "states_at_the_fermi_level_per_eV_per_atom_of_its_element": {"Hf 5d": 0.46, "Zr 4d": 0.53, "Nb 4d": 0.59, "Ge 4s": 0.006, "Ge 4p": 0.12}}, "structure": {"cell": {"a": 3.856, "c": 14.871}, "sites": [["Hf", "2a", 0, 0, 0], ["Zr", "2a", 0, 0, 0.3538], ["Nb", "4b", 0, 0.5, 0.1762], ["Ge", "2a", 0, 0, 0.541], ["Ge", "2a", 0, 0, 0.8123]], "relaxed_in": "r²SCAN", "starting_structure": "a calculated one from the Open Quantum Materials Database"}, "ground_state": {"method": "r²SCAN", "program": "our DFT code", "energy_above_hull_meV_per_atom": 5, "magnetic_order": "none"}, "notes_on_the_results": {"notes": ["Within 1.5 eV of the Fermi level the density of states, per eV and atom and averaged over about 0.1 eV, is highest (0.90) at −1.25 eV. It stays above half of that from −2.98 to +0.03 eV, which reaches beyond those 1.5 eV. Within 1.5 eV of the Fermi level it is lowest (0.23) at +0.35 eV."]}, "run_times": {"this_property": ["Our DFT code, r²SCAN single point with density of states (6 atoms, 10×10×10 k-mesh, 18×18×18 k-mesh for the density of states): 35 s on 16 vCPUs (AMD EPYC)."]}}